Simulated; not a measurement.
{"material": "A free film of rock salt (Fm-3m) MgO with (110) faces, 10 layers of cations thick, in a 2×2 cell, at its crystal's own lattice, with 1 × (O replaced by 2 F) on each face of the cell", "series": ["A free film of rock salt (Fm-3m) MgO with (110) faces, 10 layers of cations thick, in a 2×2 cell, at its crystal's own lattice, with both faces ended alike. What changes is the ending.", "A free film of rock salt (Fm-3m) MgO with (110) faces, 10 layers of cations thick, in a 2×2 cell, at its crystal's own lattice, with n × (O replaced by 2 F) on each face of the cell. What changes is the number n."], "method": "Plane-wave PAW DFT in VASP 6.6.1, with static nuclei and a 600 eV cutoff, on a neutral periodic film of Mg40O38F4 with 14 Å of vacuum and a dipole correction. It was cut from the crystal's r²SCAN+rVV10 structure (indexed on a cell of 4.187, 4.187 and 4.187 Å at 90.0°, 90.0° and 90.0°), with a face of 5.921 × 8.374 Å at 90.0°. Energies are on a 3×1 k-mesh that is shifted off Γ. Levels are on a 3×2 one with Γ, which can miss a band's edge, and so are HSE06's energies, as differences from r²SCAN+rVV10's. One-shot HSE06 is HSE06's energy and levels on r²SCAN+rVV10's orbitals, without self-consistency. There is no vibrational energy, substrate or electrode. The learned potential PET-MAD, with an electrostatic term of ours, relaxed 429 arrangements of a face on 1 cut of the crystal, with the inside held, and then 41 whole films. With its steps, r²SCAN+rVV10 relaxed 2 structures, and this is the lowest that keeps the phase. The others ended +0.35 eV from it. No larger cell was searched, and no other phase unless the film fell into it. Its cations were cut only as they can be in the face's smallest cell. Every atom was free, with no symmetry. The other functionals' values are single points on that structure and on its crystal's. By our own marks, a film keeps its phase if at most a twentieth of its middle layers' bonds break, as few are new, and as vectors they lie within 0.35 Å of the crystal's on average. A bond that moves by over 1.2 Å counts as broken.", "known_errors": ["We have no measured energy for this sort of ending.", "The crystals' ionisation energies in HSE06, one-shot or self-consistent, against 9 from photoemission on oxides and GaN: 7% off on average (our mark is 10%), and 3 are too large in size; the changes between them are 71% off (mark 50%), and 24 of 27 go the right way. This missed our marks.", "A search with twice the effort, from another seed, found a lower form, by over 0.02 J/m², in 3 of 34 films with an ending or moved ions that keep their phase. The largest gain was 0.09 J/m², or 8% of their mean surface energy.", "The records give the forms so found, but a film with no such start may have missed as much.", "In PBEsol, Quantum ESPRESSO's energies for each area differ from VASP's by 1.1% on average, in 82 of our bare films.", "On average over the 12 of our bare MgO films that had both, one-shot HSE06 differs from self-consistent HSE06 by 0.3% in the energy for each area, +0.18 eV (+3.1%) in the ionisation energy and +0.05 eV (+1.3%) in the gap."], "thickness_at_the_crystal's_density_nm": 1.48, "r²SCAN+rVV10_phase": "Of the 144 bonds that its middle has as cut, it has broken 0, and it has made 0 new. As vectors they lie 0.02 Å from the crystal's. The coordination there is 6.0. So it keeps its phase.", "energies": {"about": "The film's energy over that of its crystal and the gases, for the area of its two faces, so it's their mean. The cell takes up 4 HF and gives off 2 H2O, as free molecules at 0 K.", "surface_energy_J_per_m2": {"r²SCAN+rVV10": 1.497, "r²SCAN": 1.322, "PBEsol": 1.281, "LDA": 1.378, "one-shot HSE06": 1.249, "spread_as_percent_of_the_main_value": 17}, "the_compound's_usual_phase": "rock salt (Fm-3m)", "the_film's_energy_over_that_phase's_crystal_and_the_gases_meV_per_cation": {"r²SCAN+rVV10": 231.7, "r²SCAN": 204.5, "PBEsol": 198.2, "LDA": 213.3, "one-shot HSE06": 193.3}, "coverage": "2.02 × (O replaced by 2 F) per nm²", "energy_of_the_change_from_the_bare_film_eV": {"for": "each (O replaced by 2 F)", "r²SCAN+rVV10": -3.734, "r²SCAN": -3.703, "PBEsol": -3.354, "LDA": -3.627, "one-shot HSE06": -3.593, "methods_agree_on_the_sign": "yes"}}, "r²SCAN+rVV10_stress": {"about": "The film's stress beyond its crystal's, as the mean of its two faces. It's positive where a face would shrink, and x is along the cell's first axis.", "surface_stress_N_per_m": {"xx": -3.51, "yy": 2.93, "xy": -0.09}}, "levels_eV": {"the_top's_vacuum_over_the_bottom's": {"r²SCAN+rVV10": 0.0, "r²SCAN": 0.0, "PBEsol": 0.0, "LDA": 0.0}, "about_the_edges": "Against the vacuum beside each face. The film's own edges are its last filled and first empty levels, wherever in the film they lie. The crystal's edges are those of the bulk, placed by the mean potential at the middle layers' cations, so they leave out surface states and confinement.", "the_film's_own_edges": {"r²SCAN+rVV10": {"top": {"ionisation_energy": 5.78, "electron_affinity": 2.57}, "bottom": {"ionisation_energy": 5.77, "electron_affinity": 2.57}, "gap": 3.21}, "one-shot HSE06": {"top": {"ionisation_energy": 6.62, "electron_affinity": 2.45}, "bottom": {"ionisation_energy": 6.62, "electron_affinity": 2.44}, "gap": 4.18}}, "the_crystal's_edges": {"r²SCAN+rVV10": {"top": {"ionisation_energy": 6.78, "electron_affinity": 1.03}, "bottom": {"ionisation_energy": 6.77, "electron_affinity": 1.02}, "gap": 5.75}, "one-shot HSE06": {"top": {"ionisation_energy": 7.56, "electron_affinity": 0.96}, "bottom": {"ionisation_energy": 7.55, "electron_affinity": 0.95}, "gap": 6.6}}, "change_in_the_crystal's_ionisation_energy_from_the_bare_film_as_the_faces'_mean": {"r²SCAN+rVV10": 0.96, "one-shot HSE06": 0.96, "methods_agree_on_the_sign": "yes"}}, "r²SCAN+rVV10_structure": {"about": "Coordinations are Hoppe's effective ones, with their weighted bond lengths. An anion's charge is Bader's, with its hydrogens'. A face's anions are those down to 1.2 Å under its outer layer of cations.", "space_group_within_0.05_A": "P1", "its_cut_leaves_two_like_faces": true, "the_crystal": {"coordination": 6.0, "bond_A": 2.093, "bader_charge_e": 1.67, "anions": ["4 O on 6 cations at 2.09 Å, -1.67 e"]}, "layers_of_cations_from_the_top": {"coordination": [4.1, 5.9, 6.0, 6.0, 6.0, 6.0, 6.0, 6.0, 5.9, 4.1], "bond_A": [2.001, 2.069, 2.097, 2.092, 2.094, 2.094, 2.092, 2.097, 2.069, 2.001], "bader_charge_e": [1.67, 1.66, 1.67, 1.67, 1.67, 1.67, 1.67, 1.67, 1.66, 1.67]}, "spacings_between_them_A": [1.382, 1.529, 1.465, 1.488, 1.477, 1.488, 1.465, 1.529, 1.382], "their_changes_from_the_crystal's_percent": [-6.7, 3.3, -1.0, 0.5, -0.2, 0.5, -1.0, 3.3, -6.7], "each_face's_anions_and_any_foreign_ones_inside": {"top": ["1 F on 2 cations at 1.89 Å, -0.87 e", "1 F on 3 cations at 2.03 Å, -0.90 e", "3 O on 4 cations at 2.02 Å, -1.63 e"], "bottom": ["1 F on 2 cations at 1.89 Å, -0.87 e", "1 F on 3 cations at 2.03 Å, -0.90 e", "3 O on 4 cations at 2.02 Å, -1.63 e"]}, "cell_A": [[5.921, 0.0, 0.0], [0.0, 8.374, 0.0], [0.0, 0.0, 30.0]], "fractional_positions": {"F": "0.2336 0.0155 0.7661; 0.0014 0.2775 0.7192; 0.2514 0.5276 0.2808; 0.4838 0.2653 0.2339", "Mg": "0.4799 0.0027 0.7247; 0.0153 0.9678 0.7234; 0.5016 0.5040 0.7170; 0.0013 0.5134 0.7153; 0.7466 0.7531 0.6748; 0.7439 0.2495 0.6740; 0.2554 0.7503 0.6738; 0.2597 0.2503 0.6735; 0.0019 0.0010 0.6243; 0.4997 0.0005 0.6239; 0.5021 0.5011 0.6221; 0.0006 0.5014 0.6220; 0.7517 0.7519 0.5743; 0.7514 0.2500 0.5742; 0.2507 0.7521 0.5742; 0.2511 0.2499 0.5741; 0.0013 0.0010 0.5249; 0.5010 0.0012 0.5249; 0.5016 0.5006 0.5244; 0.0013 0.5008 0.5243; 0.7514 0.7511 0.4756; 0.2514 0.7512 0.4756; 0.7509 0.2508 0.4752; 0.2515 0.2506 0.4751; 0.5007 0.0021 0.4259; 0.0018 0.0019 0.4258; 0.5012 0.4999 0.4257; 0.0016 0.5000 0.4257; 0.2507 0.7515 0.3780; 0.7521 0.7512 0.3779; 0.7498 0.2504 0.3761; 0.2519 0.2509 0.3757; 0.5099 0.5003 0.3264; 0.5055 0.0003 0.3262; 0.9941 0.4995 0.3260; 0.9967 0.0031 0.3252; 0.2514 0.7635 0.2847; 0.7518 0.7540 0.2830; 0.2654 0.2178 0.2766; 0.7300 0.2525 0.2753", "O": "0.5034 0.2632 0.7197; 0.5005 0.7438 0.7194; 0.0004 0.7389 0.7184; 0.7558 0.0046 0.6783; 0.2485 0.0032 0.6733; 0.7522 0.4988 0.6716; 0.2507 0.4985 0.6716; 0.0008 0.2502 0.6243; 0.5019 0.7522 0.6228; 0.0008 0.7520 0.6228; 0.5019 0.2494 0.6227; 0.7513 0.0014 0.5750; 0.2509 0.0014 0.5742; 0.2513 0.5005 0.5737; 0.7514 0.5005 0.5737; 0.5014 0.7511 0.5247; 0.0012 0.7511 0.5246; 0.0012 0.2508 0.5246; 0.5013 0.2508 0.5245; 0.7514 0.0012 0.4756; 0.2511 0.0012 0.4755; 0.7515 0.5006 0.4753; 0.2512 0.5007 0.4751; 0.0014 0.7506 0.4263; 0.5014 0.7506 0.4262; 0.5010 0.2513 0.4258; 0.0013 0.2513 0.4251; 0.7520 0.4993 0.3773; 0.7520 0.0023 0.3773; 0.2508 0.0021 0.3772; 0.2509 0.5002 0.3756; 0.5008 0.7485 0.3284; 0.0023 0.7488 0.3284; 0.4986 0.2532 0.3267; 0.0059 0.2546 0.3217; 0.2505 0.9890 0.2817; 0.7506 0.9937 0.2807; 0.7535 0.5132 0.2802"}}, "run_times": ["a search of the faces with the learned potential PET-MAD, 5 runs (20 to 82 atoms): 69 to 303 s each on 16 vCPUs (AMD EPYC).", "relaxations with the learned potential PET-MAD (82 atoms): 33 s on 8 vCPUs (Intel Xeon).", "a film's PBEsol single point in Quantum ESPRESSO (20 atoms): 116 s on 16 vCPUs (AMD EPYC).", "a crystal's PBEsol single point in Quantum ESPRESSO (2 atoms): 17 s on 8 vCPUs (AMD EPYC)."]}